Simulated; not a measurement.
{"formula": "ZrAs2", "space_group": "Pnma", "property": "plasma frequency and Fermi velocity", "method": {"name": "r²SCAN", "program": "The DFT code and BoltzTraP2 26.3.1", "known_error": "In our tests on 28 metals, its plasma frequencies missed the measured ones by 13% in the median and were mostly too high, most of all in the magnets Fe and FeSn, at 1.7 and 2.6 times the measured."}, "notes": ["BoltzTraP2 interpolated the bands from 1079 irreducible k-points. The sums over the Fermi surface are at 300 K, without spin–orbit coupling. The plasma frequency is Drude's, unscreened. All electrons are taken to have one mean free path λ, which isn't calculated. Correlations that make electrons heavier are left out."], "caution": "The crystal's structure or ground state is in some doubt; see the notes after the results.", "values": {"plasma_frequency_eV": 1.76, "rms_fermi_velocity_1e5_m_per_s": 4.42, "resistivity_times_mean_free_path_1e-16_ohm_m2": 76.5, "lowest_plasma_frequency_eV": 1.14, "highest_plasma_frequency_eV": 2.09, "resistivity_times_mean_free_path_along_best_axis_1e-16_ohm_m2": 49.5, "resistivity_times_mean_free_path_along_worst_axis_1e-16_ohm_m2": 156}, "structure": {"cell": {"a": 6.831, "b": 3.714, "c": 9.087}, "sites": [["Zr", "4c", 0.225, 0.25, 0.1612], ["As", "4c", 0.0844, 0.25, 0.8514], ["As", "4c", 0.1179, 0.25, 0.458]], "relaxed_in": "r²SCAN", "starting_structure": "a measured one from the Crystallography Open Database"}, "ground_state": {"method": "r²SCAN", "program": "dft", "energy_above_hull_meV_per_atom": 0, "magnetic_order": "none"}, "notes_on_the_results": {"notes": ["The plasma frequency is 2.09 eV along a, 1.90 along b and 1.14 along c, with a root mean square of 1.76.", "The resistivity times λ is 49.5 × 10⁻¹⁶ Ω m² along a, 79.6 along b and 156 along c, with a harmonic mean of 76.5.", "The remaining notes are on the crystal's structure and ground state.", "Learned potentials relaxed some other structures of this formula and put them higher, and DFT didn't calculate them, so one may still be lower."]}, "run_times": {"this_property": ["r²SCAN single point with band energies, 7 runs (12 atoms, 192 k-points): from 9 s (bands at 69 k-points) to 43 s (bands at 1,079 k-points) on 16 vCPUs (AMD EPYC), summing to 2.4 min.", "BoltzTraP2, band interpolation and Boltzmann transport, 4 runs (12 atoms): from 2 s (4 bands, 69 irreducible k-points) to 7 s (6 bands, 1,079 irreducible k-points) on 4 vCPUs (AMD EPYC), summing to 15 s.", "Together these used 39 vCPU-minutes."]}}